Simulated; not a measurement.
{"formula": "K3SiF7", "space_group": "P4/mbm", "property": "quasiparticle band gap", "method": {"name": "G₀W₀ from r²SCAN, without phonons or spin–orbit coupling", "program": "dft", "known_error": "In our tests on 11 crystals to which it gave over 7 eV, G₀W₀ from r²SCAN missed the measured band gap by 0.45 eV on average and by up to 0.9, and was too wide in all five oxides and too narrow in three of four fluorides."}, "notes": ["Excitons absorb light below this gap: in our calculations on halides by 0.1 eV in a network with a narrow gap, as in PbI₂, and by 0.5 to 2.3 eV where the gap is wide or the complexes are separate, as in NaCl, LiF and Cs₂TiBr₆.", "The DFT code gives the quasiparticle levels, and our own scripts extrapolate them in plane waves and k-points and interpolate them onto a denser mesh of k-points.", "Coordinates of k are in the reciprocal axes of the conventional cell."], "caution": "Some of these results are doubtful; see the notes after them.", "values": {"band_gap_eV": 11.06, "gap_type": "direct, or nearly so", "valence_top_at": "Γ", "conduction_bottom_at": "Γ", "least_direct_gap_eV": 11.06, "numerical_error_eV": 0.13, "quasiparticle_weight_at_valence_top": 0.81, "quasiparticle_weight_at_conduction_bottom": 0.91, "gap_between_the_same_states_in_r²SCAN_eV": 7.16, "gap_between_the_same_states_with_bare_exchange_eV": 18.4}, "structure": {"cell": {"a": 7.623, "c": 5.521}, "sites": [["K", "2a", 0, 0, 0], ["K", "4h", 0.1919, 0.6919, 0.5], ["Si", "2d", 0, 0.5, 0], ["F", "2b", 0, 0, 0.5], ["F", "4g", 0.1567, 0.6567, 0], ["F", "8k", 0.3899, 0.8899, 0.2191]], "relaxed_in": "r²SCAN", "starting_structure": "a calculated one from the Materials Project"}, "ground_state": {"method": "r²SCAN", "program": "dft", "energy_above_hull_meV_per_atom": 0, "band_gap_eV": 7.16, "magnetic_order": "none"}, "notes_on_the_results": {"notes": ["Those differ slightly, which adds to the error of any difference between the runs, and can by itself fail a check.", "Other k-points, in another valley or along a flat band, lie so near an edge in energy that whether the gap is direct is too close to tell. Taken at face value, the valence band is about as high at a point near k = (0.25, 0.25, 0.2) as at Γ.", "On 16 k-points, with the screening and the empty bands cut off at 100 eV, G₀W₀'s gap is an unconverged 10.43 eV. Extrapolating the mesh, from 8 and 16 points, changes that by −0.01 eV. Extrapolating the basis, by runs with harder PAW files and cutoffs of up to 260 eV on a coarser mesh, and by a remainder that is fitted to higher cutoffs in small cells, changes it by +0.65 eV. The numerical error is about ±0.13 eV, mostly from the basis.", "Leaving out phonons usually makes so wide a gap wider than the real one, but G₀W₀ itself can fall short here, and the two errors then partly cancel: against measured gaps with the phonons' narrowing removed, G₀W₀ from r²SCAN was 0.3 eV too narrow in MgO and 0.9 in LiF."]}, "run_times": {"this_property": ["G₀W₀@r²SCAN quasiparticle energies with their ground state, 3 runs (22 atoms, 809 bands, 100 eV screening cutoff): from 16 s (2 k-points) to 1.7 min (16 k-points) on 4 vCPUs (Intel Xeon), summing to 2.5 min.", "G₀W₀@r²SCAN quasiparticle energies with their ground state, 2 runs (22 atoms, 2 k-points): 4.6 min (864 bands, 105 eV screening cutoff) and 16 min (1,624 bands, 165 eV screening cutoff) on 4 vCPUs (Intel Xeon).", "G₀W₀@r²SCAN quasiparticle energies with their ground state (22 atoms, 2 k-points, 3,135 bands, 260 eV screening cutoff): 8.9 min on 16 vCPUs (AMD EPYC).", "r²SCAN single point with band energies (22 atoms, 36 k-points, bands at 2 k-points): 10 s on 4 vCPUs (Intel Xeon).", "Together these used 3.9 vCPU-hours."]}}